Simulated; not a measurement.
{"formula": "PbUHfO6", "space_group": "P-31c", "property": "orbital make-up of the electronic states", "method": {"name": "r²SCAN, with Löwdin's projections of the states", "program": "our DFT code", "known_error": "In our tests on 61 crystals, our DFT code and VASP agreed within 0.05 eV on a centre and 1 point on a share nine times in ten, but another choice of orbitals often changes a share by 10 to 60% of itself, and typically moves a centre by 0.1 eV, or by 0.3 for an early metal's d and 0.7 for a metal's p."}, "notes": ["Our DFT code projects the states on free atoms' orbitals, made orthogonal by Löwdin's method, and our own script averages over energy, so counts and shares are approximate.", "A shell's centre is the mean energy of the middle 80% of its filled states, over all its element's atoms, and its marks are the means around their 10% and 90% points. Its count includes its share of the bonds, so a formally empty shell has one too.", "What a shell has below the lowest energy that is counted, as in the 2s bands of N, O and F, is left out, so its count can be short.", "Energies are from the valence-band top, and states are counted down to −12 eV, or −17 for Pb 6s. A shell may have gaps between its marks, so its centre is a mean and needn't be a level. Weight in a distant band can pull a mark far out, and the centre too.", "In reality the 5f states of U are much changed by spin–orbit coupling and by correlation, which are left out, so their figures are only a rough guide.", "The shares of the highest filled and the lowest empty state are means over any states that are degenerate with them. Those within 0.3 eV can differ, since a flatter band nearby can outweigh that state.", "The rest of the states lies in shells that aren't named, such as most elements' outer s, or in no orbital, as between the atoms. Most metals' empty p shells aren't projected on, so their neighbours' counts and shares take in part of that weight.", "The d shell of U is wide enough to take in part of the neighbours' states, so its weight in the filled states can be too high.", "These states are calculated without spin–orbit coupling, which would split Hf 5d and Pb 6p.", "The remaining notes are on the crystal's structure and ground state.", "Where empty 5f levels set the gap, that in r²SCAN can be far narrower than a hybrid functional's, and we haven't tested it against measurement.", "With spin–orbit coupling a gap in r²SCAN is usually too narrow, so it needn't be nearer the real one than the gap without."], "structure": {"cell": {"a": 5.661, "c": 10.284}, "sites": [["Pb", "2b", 0, 0, 0], ["U", "2c", "1/3", "2/3", 0.25], ["Hf", "2d", "2/3", "1/3", 0.25], ["O", "12i", -0.0001, 0.3734, 0.6447]], "relaxed_in": "r²SCAN", "starting_structure": "a calculated one from the Alexandria database"}, "values": {"filled_shells": {"Pb 6s": {"electrons_per_atom": 1.9, "centre_eV": -5.45, "lower_mark_eV": -6.9, "upper_mark_eV": -0.5}, "Pb 6p": {"electrons_per_atom": 0.8, "centre_eV": -3.36, "lower_mark_eV": -4.5, "upper_mark_eV": -1.5}, "U 6d": {"electrons_per_atom": 1.7, "centre_eV": -3.76, "lower_mark_eV": -5.0, "upper_mark_eV": -2.3}, "U 5f": {"electrons_per_atom": 2.4, "centre_eV": -2.28, "lower_mark_eV": -3.7, "upper_mark_eV": -1.0}, "Hf 5d": {"electrons_per_atom": 1.7, "centre_eV": -3.34, "lower_mark_eV": -4.5, "upper_mark_eV": -1.7}, "O 2p": {"electrons_per_atom": 4.7, "centre_eV": -2.62, "lower_mark_eV": -4.3, "upper_mark_eV": -1.1}}, "shares_within_0.3_eV_of_the_valence_band_top_percent": {"O 2p": 68, "Pb 6s": 16, "U 5f": 8, "Hf 5d": 1, "U 6d": 1, "the rest": 6}, "shares_within_0.3_eV_of_the_conduction_band_bottom_percent": {"U 5f": 96, "O 2p": 3}, "shares_of_the_highest_filled_state_percent": {"O 2p": 66, "Pb 6s": 18, "U 5f": 13, "the rest": 3}, "shares_of_the_lowest_empty_state_percent": {"U 5f": 97, "Pb 6p": 1, "O 2p": 1, "the rest": 1}}, "ground_state": {"method": "r²SCAN", "program": "our DFT code", "energy_above_hull_meV_per_atom": 82, "magnetic_order": "none"}, "run_times": {"this_property": ["Our DFT code, r²SCAN single point with density of states (18 atoms, 75 k-points, 864-point k-mesh for the density of states): 17 s on 16 vCPUs (AMD EPYC)."]}}